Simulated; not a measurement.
{"formula": "La6GeAs3P2", "space_group": "C2/m", "property": "electric field gradients and quadrupole couplings", "method": {"name": "r²SCAN+rVV10", "program": "dft", "known_error": "In our tests on 74 crystals, 83 quadrupole couplings of various elements lay typically 10% from the measured ones, and within 25% four times in five, though small ones can be far off."}, "notes": ["The gradients are for atoms at rest. Vzz is the tensor's principal value of largest size. A coupling is the size of eQVzz/h, for the isotope's tabulated quadrupole moment Q (Stone, IAEA, INDC(NDS)-0833, 2021). A site's number counts its element's sites in the structure's order."], "caution": "Some of these results are doubtful; see the notes after them.", "values": {"sites": {"La1": {"Vzz_1e21_V_per_m2": 0.67, "asymmetry": 0.98, "isotope": "139La", "quadrupole_coupling_size_MHz": 3.32, "highest_NQR_line_MHz": 0.638}, "La2": {"Vzz_1e21_V_per_m2": 0.24, "asymmetry": 0.42, "isotope": "139La", "quadrupole_coupling_size_MHz": 1.19, "highest_NQR_line_MHz": 0.25}, "La3": {"Vzz_1e21_V_per_m2": -0.8, "asymmetry": 0.72, "isotope": "139La", "quadrupole_coupling_size_MHz": 3.97, "highest_NQR_line_MHz": 0.803}, "Ge": {"Vzz_1e21_V_per_m2": 5.22, "asymmetry": 0.86, "isotope": "73Ge", "quadrupole_coupling_size_MHz": 24.7, "highest_NQR_line_MHz": 3.86}, "As1": {"Vzz_1e21_V_per_m2": 0.68, "asymmetry": 0.89, "Vzz_axis": "at 46° to its shortest bond (to La)", "isotope": "75As", "quadrupole_coupling_size_MHz": 5.13, "highest_NQR_line_MHz": 2.89}, "As2": {"Vzz_1e21_V_per_m2": 1.56, "asymmetry": 0.01, "Vzz_axis": "at 17° to its shortest bond (to La)", "isotope": "75As", "quadrupole_coupling_size_MHz": 11.7, "highest_NQR_line_MHz": 5.85}, "P": {"Vzz_1e21_V_per_m2": 0.09, "asymmetry": 0.35}}}, "structure": {"cell": {"a": 18.907, "b": 4.324, "c": 8.728, "beta": 103.1}, "sites": [["La", "4i", 0.1683, 0, 0.0891], ["La", "4i", 0.1687, 0, 0.5806], ["La", "4i", 0.4982, 0, 0.7442], ["Ge", "2a", 0, 0, 0], ["As", "2c", 0, 0, 0.5], ["As", "4i", 0.3335, 0, 0.1667], ["P", "4i", 0.3328, 0, 0.6646]], "relaxed_in": "r²SCAN+rVV10", "starting_structure": "a calculated one from the Alexandria database"}, "ground_state": {"method": "r²SCAN+rVV10", "program": "dft", "energy_above_hull_meV_per_atom": 58, "magnetic_order": "none"}, "notes_on_the_results": {"notes": ["At As1, a coarser mesh of k-points changes the gradient by 19%.", "By Löwdin's projections, As1's p orbital along the axis of Vzz holds 1.29 electrons, and the two across it 1.31 each on average; As2's p orbital along the axis of Vzz holds 1.29 electrons, and the two across it 1.33 each on average. These counts move charge from anions to cations, so they compare only between sites with like neighbours, and to about 0.03 electron. In our tests an imbalance of under 0.2 electron followed the gradient poorly.", "At La1, La2, La3, Ge and P, a coarser mesh of k-points may change the gradient by up to a quarter, or by 0.04 × 10²¹ V/m² where it is small.", "Where the asymmetry is near 1, Vzz's sign and axis say little."]}, "run_times": {"this_property": ["r²SCAN+rVV10 single point with electric field gradients, 2 runs (12 atoms): 21 s (288 k-points) and 37 s (648 k-points) on 16 vCPUs (AMD EPYC).", "r²SCAN+rVV10 single point (12 atoms, 288 k-points): 30 s on 16 vCPUs (AMD EPYC).", "Together these used 23 vCPU-minutes."]}}